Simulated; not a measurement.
{"formula": "CsSrCl3", "space_group": "P4/mbm", "property": "Seebeck coefficient against doping and temperature", "of": {"carriers": "electrons"}, "method": {"name": "Boltzmann equation at a constant relaxation time, on r²SCAN's bands with spin–orbit coupling and without rVV10", "program": "The DFT code and BoltzTraP2 26.3.1", "known_error": "In our only tests with gaps over 1 eV in r²SCAN, on three oxides and TiCoSb, whose gaps reach 2.2 eV, it fell short of all 14 measured coefficients, typically by a third."}, "notes": ["BoltzTraP2 interpolated the bands from 46 k-points that symmetry leaves distinct, and misses further points near the edges by about 4 meV.", "Each mass is that of one parabolic band with as many electrons and the same conductivity or Seebeck coefficient.", "The values without an axis are for grains of all orientations side by side.", "While one sign of carrier conducts, the coefficient depends on how the relaxation time changes with energy, and not on its length. The second set of values has scattering in proportion to the density of states, which in doped crystals missed measurements by more, nearly always falling short, and sometimes had the wrong sign.", "Doping only moves the Fermi level in the static crystal's bands, which is crude at 10²¹ per cm³. Phonon drag and polarons are left out, and whether the crystal can be so doped or so heated isn't calculated.", "The remaining notes are on the crystal's structure and ground state.", "The gap of a halide in r²SCAN+rVV10 is typically 25 to 35% too narrow, by our tests."], "caution": "Some of these results are doubtful; see the notes after them.", "structure": {"cell": {"a": 7.775, "c": 5.727}, "sites": [["Cs", "2c", 0, 0.5, 0.5], ["Sr", "2a", 0, 0, 0], ["Cl", "2b", 0, 0, 0.5], ["Cl", "4g", 0.1861, 0.6861, 0]], "relaxed_in": "r²SCAN+rVV10", "starting_structure": "a calculated one from the Materials Cloud three-dimensional crystals database, as copied in the data set Massive Atomic Diversity"}, "values": {"net_doping_per_cm3": [1e+18, 1e+19, 1e+20, 1e+21], "seebeck_coefficient_microvolt_per_K": {"300 K": [-382, -193, -59, null], "600 K": [-472, -278, -111, null], "900 K": [-530, -334, -157, null]}, "seebeck_coefficient_with_scattering_by_density_of_states_microvolt_per_K": {"300 K": [-333, -152, -36, null], "600 K": [-423, -230, -72, null], "900 K": [-473, -278, -101, null]}, "seebeck_coefficient_by_axis_microvolt_per_K": {"a": {"300 K": [-382, -194, -59, null], "600 K": [-473, -278, -111, null], "900 K": [-530, -334, -156, null]}, "c": {"300 K": [-382, -193, -58, null], "600 K": [-472, -277, -110, null], "900 K": [-531, -335, -160, null]}}, "conductivity_over_relaxation_time_1e18_per_ohm_m_s": {"300 K": [0.066, 0.65, 6.2, null], "600 K": [0.064, 0.63, 6.1, null], "900 K": [0.061, 0.61, 5.9, null]}, "conductivity_over_relaxation_time_by_axis_1e18_per_ohm_m_s": {"a": {"300 K": [0.067, 0.67, 6.4, null], "600 K": [0.066, 0.65, 6.2, null], "900 K": [0.063, 0.63, 6.0, null]}, "c": {"300 K": [0.062, 0.62, 5.8, null], "600 K": [0.06, 0.6, 5.7, null], "900 K": [0.058, 0.58, 5.5, null]}}, "fermi_level_above_the_conduction_band_bottom_eV": {"300 K": [-0.05, 0.02, 0.18, null], "600 K": [-0.15, -0.03, 0.16, null], "900 K": [-0.28, -0.1, 0.14, null]}, "conductivity_mass_in_electron_masses": {"300 K": [0.43, 0.43, 0.46, null], "600 K": [0.44, 0.44, 0.46, null], "900 K": [0.46, 0.46, 0.48, null]}, "seebeck_mass_in_electron_masses": {"300 K": [0.42, 0.42, 0.43, null], "600 K": [0.42, 0.43, 0.44, null], "900 K": [0.44, 0.45, 0.47, null]}, "highest_power_factor_over_relaxation_time_1e10_W_per_m_K2_s": {"300 K": 2.9, "600 K": 12, "900 K": 25}, "doping_at_that_power_factor_per_cm3": {"300 K": 6e+20, "600 K": 6e+20, "900 K": 7e+20}, "seebeck_coefficient_at_that_power_factor_microvolt_per_K": {"300 K": -32, "600 K": -62, "900 K": -86}, "with_a_coefficient_of_at_least_100_microvolt_per_K": {"highest_power_factor_over_relaxation_time_1e10_W_per_m_K2_s": {"300 K": 2.7, "600 K": 7.5, "900 K": 18}, "doping_at_that_power_factor_per_cm3": {"300 K": 2e+19, "600 K": 7e+19, "900 K": 3e+20}, "seebeck_coefficient_at_that_power_factor_microvolt_per_K": {"300 K": -131, "600 K": -131, "900 K": -100}}, "gap_of_these_bands_eV": 5.99}, "ground_state": {"method": "r²SCAN+rVV10", "program": "dft", "energy_above_hull_meV_per_atom": 21, "magnetic_order": "none"}, "notes_on_the_results": {"notes": ["The bands have a gap of 5.99 eV, against a gap of 6.01 eV without spin–orbit coupling. Without spin–orbit coupling the ground state has a narrower gap, of 5.89 eV, but these bands' own was kept.", "Within 0.3 eV of their bottom, the conduction bands have minima at Γ (one valley).", "A null Seebeck coefficient at one doping is where the Fermi level would lie over 0.5 eV beyond the gap, which wasn't calculated.", "The highest power factor is sought among the dopings of 10¹⁷ to 10²¹ per cm³ that give the coefficient the carriers' own sign, and leave the Fermi level within 0.5 eV of the gap. At 300, 600 and 900 K it is still rising at one of those limits. At 300, 600 and 900 K its coefficient is under 100 μV/K in size, so the carriers' own conduction of heat would leave a poor thermoelectric."]}, "run_times": {"this_property": ["r²SCAN single point, 2 runs (10 atoms): 7 s (36 k-points) and 12 s (175 k-points) on 4 vCPUs (AMD EPYC).", "r²SCAN single point with band energies, 2 runs (10 atoms, 36 k-points): 9 s (bands at 6 k-points) and 14 s (bands at 39 k-points) on 4 vCPUs (AMD EPYC).", "r²SCAN+SOC single point with band energies, 3 runs (10 atoms, 36 k-points): from 9 s (bands at 5 k-points) to 20 s (bands at 49 k-points) on 16 vCPUs (Intel Xeon), summing to 49 s.", "BoltzTraP2, band interpolation and Boltzmann transport (10 atoms, 22 bands, 46 irreducible k-points): 7 s on 4 vCPUs (AMD EPYC).", "BoltzTraP2, band interpolation and search for valleys (10 atoms, 22 bands, 46 irreducible k-points): 3 s on 4 vCPUs (AMD EPYC).", "Together these used 17 vCPU-minutes."]}}